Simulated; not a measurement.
{"formula": "In2AlAs3", "space_group": "I-4m2", "property": "point defect", "of": {"defect": "In on Al's site"}, "method": {"name": "r²SCAN+rVV10 supercell at one k-point, searched from several starting structures in PBEsol, corrected for its size, and set against HSE06's band edges", "program": "VASP 6.6.1, with our DFT code for the band edges and the permittivity, and pydefect 0.10.1 for the correction"}, "notes": ["Charges from +2 to −2 were calculated, in a supercell of 54 atoms whose images lie 12.6 Å apart. There, at one mean-value k-point, away from Γ, VASP relaxed 16 defect structures with PBEsol, and then, with r²SCAN+rVV10, the best at each charge that the defect held. A relaxation stops, often at its first step in the second functional, once it is predicted to gain under 4 meV more in the first or 8 meV in the second, and that gain is counted. One that runs out of steps may have up to 50 meV left. The size correction (after Kumagai and Oba) uses a static permittivity of 12.9 to 13.2 by axis.", "An electron that might trap itself beside it wasn't sought. Only the nearest neighbours are listed, so longer bonds may be left out."], "caution": "Some of these results are doubtful; see the notes after them.", "structure": {"cell": {"a": 4.196, "c": 17.837}, "sites": [["In", "4e", 0, 0, 0.3374], ["Al", "2a", 0, 0, 0], ["As", "2c", 0, 0.5, 0.25], ["As", "4f", 0, 0.5, 0.5742]], "relaxed_in": "r²SCAN+rVV10", "starting_structure": "a calculated one, made by putting other elements into a structure from the Materials Project or the Crystallography Open Database and relaxing it with the learned potential PET-OMat"}, "values": {"host_band_gap_eV": 1.12, "stable_charges": [0], "transition_levels": [], "formation_energy_with_fermi_level_at_valence_band_top_eV": {"0": -0.03}, "formation_energy_with_fermi_level_in_mid_gap_eV": -0.03, "growth_for_these_energies": {"favours_the_defect": "most", "chemical_potentials_from_elements_at_0_K_eV": {"In": 0.0, "Al": -0.5}, "in_equilibrium_with": ["the phases into which the crystal would decompose, in its place", "solid InAs from the Materials Project", "solid InAlAs₂ from Alexandria"]}}, "ground_state": {"method": "r²SCAN+rVV10", "program": "our DFT code", "energy_above_hull_meV_per_atom": 13, "magnetic_order": "none"}, "notes_on_the_results": {"notes": ["Aligned by the mean electrostatic potential, HSE06's valence-band top lies 0.17 eV below r²SCAN+rVV10's, and its conduction-band bottom 0.12 eV above r²SCAN+rVV10's, whose gap is 0.83 eV with the supercell's settings. Unless it is said below, a deep level stays put while those edges move, so its depth changes by that edge's shift.", "The defect is neutral at every Fermi level, with no level in the gap.", "At a charge of 0, it has 4 As at 2.63 Å, where Al had 4 As at 2.48 Å.", "These energies put the crystal 13 meV per atom above its competing phases of other formulas, which is within the functional's error, so it is taken as level with them, which narrows the chemical potentials' range or fixes them.", "With the Fermi level at the valence-band top, the formation energy is 4.69 eV at a charge of −2. By these runs that charge is never stable, and in a larger cell the defect may not keep it.", "When neutral it costs about nothing, so it mixes freely with the host.", "The remaining notes are on the crystal's structure and ground state.", "At its size, the gap in r²SCAN+rVV10 is typically 20 to 40% too narrow, by our tests, and can be under half the real one."], "on_the_method": {"known_error": "This sort of defect wasn't checked systematically, but donors' levels deeper than 0.1 eV were 0.4 eV from measured ones on average, and anion vacancies' 0.6 eV; formation energies were 0.5 eV off for Schottky and Frenkel pairs, nearly all in halides, and a like calculation of neutral oxygen vacancies was 0.8 eV off."}}, "run_times": {"this_property": ["Our DFT code, r²SCAN single point, 2 runs (6 atoms): 9 s (243 k-points) and 10 s (64 k-points) on 4 vCPUs (AMD EPYC).", "Our DFT code, r²SCAN single point with band energies, 2 runs (6 atoms, 144 k-points): 7 s (bands at 3 k-points) and 16 s (bands at 87 k-points) on 4 vCPUs (AMD EPYC).", "Our DFT code, HSE06 single point (6 atoms, 147 k-points): 22 s on 16 vCPUs (AMD EPYC 9R45).", "Our DFT code, r²SCAN single point with band energies (6 atoms, 147 k-points, bands at 4 k-points): 6 s on 4 vCPUs (AMD EPYC 9R45).", "Our DFT code, r²SCAN DFPT Γ-point phonons, permittivity and Born charges with their ground state (6 atoms, 144 k-points, 576-point k-mesh for the density and further k-points of its own for the field's response): 3.1 min on 4 vCPUs (Intel Xeon 6975P-C).", "pydefect, finite-size charge corrections, 13 runs: 2 to 4 s each on 4 vCPUs (AMD EPYC), summing to 37 s.", "Its runs, timed or not, include those on the perfect crystal, and any on an element, but not those behind its hull of competing phases."]}}